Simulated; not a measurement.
{"formula": "Y4Rh7Ge6", "space_group": "Im-3m", "property": "electric field gradients and quadrupole couplings", "method": {"name": "r²SCAN", "program": "dft", "known_error": "In our tests on 74 crystals, 83 quadrupole couplings of various elements lay typically 10% from the measured ones, and within 25% four times in five, though small ones can be far off."}, "notes": ["The gradients are for atoms at rest. Vzz is the tensor's principal value of largest size. A coupling is the size of eQVzz/h, for the isotope's tabulated quadrupole moment Q (Stone, IAEA, INDC(NDS)-0833, 2021). A site's number counts its element's sites in the structure's order."], "caution": "Some of these results are doubtful; see the notes after them.", "values": {"sites": {"Y": {"Vzz_1e21_V_per_m2": 12.3, "asymmetry": 0.0}, "Rh1": {"Vzz_1e21_V_per_m2": 0.0}, "Rh2": {"Vzz_1e21_V_per_m2": 0.36, "asymmetry": 0.0}, "Ge": {"Vzz_1e21_V_per_m2": 3.92, "asymmetry": 0.0, "Vzz_axis": "along ⟨100⟩ (towards a neighbouring Rh)", "isotope": "73Ge", "quadrupole_coupling_size_MHz": 18.6, "highest_NQR_line_MHz": 3.1}}}, "structure": {"cell": {"a": 8.357}, "sites": [["Y", "8c", 0.25, 0.25, 0.25], ["Rh", "2a", 0, 0, 0], ["Rh", "12d", 0.25, 0, 0.5], ["Ge", "12e", 0.3233, 0, 0]], "relaxed_in": "r²SCAN", "starting_structure": "a calculated one from the Open Quantum Materials Database"}, "ground_state": {"method": "r²SCAN", "program": "dft", "energy_above_hull_meV_per_atom": 0, "magnetic_order": "none"}, "notes_on_the_results": {"notes": ["Among the atoms of Ge, Vzz lies along 3 different directions.", "By Löwdin's projections, Ge's p orbital along the axis of Vzz holds 0.94 electrons, and the two across it 1.02 each on average. These counts move charge from anions to cations, so they compare only between sites with like neighbours, and to about 0.03 electron. In our tests an imbalance of under 0.2 electron followed the gradient poorly.", "At Y and Rh2, a coarser mesh of k-points may change the gradient by up to a quarter, or by 0.04 × 10²¹ V/m² where it is small."]}, "run_times": {"this_property": ["r²SCAN single point with electric field gradients (17 atoms, 9×9×9 k-mesh): 15 s on 16 vCPUs (Intel Xeon).", "r²SCAN single point with electric field gradients (17 atoms, 7×7×7 k-mesh): 29 s on 4 vCPUs (Intel Xeon).", "r²SCAN single point (17 atoms, 7×7×7 k-mesh): 53 s on 4 vCPUs (Intel Xeon).", "Together these used 9.5 vCPU-minutes."]}}